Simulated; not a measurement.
{"formula": "Ba12MgZn5", "space_group": "Immm", "property": "magnetic ground state among collinear orders", "method": {"name": "r²SCAN", "program": "dft", "known_error": "On metals with no moment on V to Ni or in an f shell in our tests, it told rightly whether a magnet has a net moment or is an antiferromagnet in 4 of 7, gave moments to 7 of 18 that have no magnetic order, and made weak magnets' moments several times too large. Its competing phases and elements may have used any of our builds. Put on one zero, their energies agreed within 0.13 meV per atom in nine of ten, but about one magnetic run in fifty ended in another state."}, "notes": ["The moments are spins alone, and a site's is that within a sphere whose radius is about 0.4 of its atom's shortest bond.", "A label such as Ba1 counts that element's sites, in the structure's order.", "The polarisation is averaged over about 0.1 eV.", "r²SCAN can give a metal moments that are too large, or that the real one lacks, and can choose the wrong order."], "caution": "Some of these results are doubtful; see the notes after them.", "structure": {"cell": {"a": 11.351, "b": 11.868, "c": 12.147}, "sites": [["Ba", "8l", 0, 0.1777, 0.265], ["Ba", "8m", 0.3187, 0, 0.1687], ["Ba", "8n", 0.2276, 0.3277, 0], ["Mg", "2a", 0, 0, 0], ["Zn", "2c", 0.5, 0.5, 0], ["Zn", "4h", 0, 0.3389, 0.5], ["Zn", "4j", 0.5, 0, 0.3963]], "relaxed_in": "r²SCAN", "starting_structure": "a calculated one from the Alexandria database"}, "values": {"magnetic_order": "ferromagnetic", "kind_of_order_is_decided_in_this_method": true, "net_moment_μB_per_formula_unit": 1.12, "magnetisation_T": 0.016, "site_moments_μB": {"Ba1": 0.05, "Ba3": 0.03, "Mg": 0.06, "Zn1": 0.09, "Zn2": -0.3, "Zn3": 0.06}, "spin_polarisation_at_fermi_level_percent": 10, "list_of_orders": [{"order": "parallel spins with another filling of the orbitals", "energy_meV_per_magnetic_atom": -135}, {"order": "parallel spins", "energy_meV_per_magnetic_atom": 0}, {"order": "spins opposed in all of the Zn2–Zn2 pairs at 3.69 Å", "energy_meV_per_magnetic_atom": 10.6}, {"order": "the ground state's order", "energy_meV_per_magnetic_atom": 19.2}]}, "ground_state": {"method": "r²SCAN", "program": "dft", "energy_above_hull_meV_per_atom": 31}, "notes_on_the_results": {"notes": ["By their coarse meshes of k-points, the list's energies can be several meV off.", "The opposed moments on Zn are too small to count in the order's name, and over 0.5 μB they would make it ferrimagnetic.", "This is the lowest state found from ten collinear starts. The list's distances and energies, per magnetic atom, are from rougher runs with fewer k-points, on the structure relaxed from parallel spins. With the two compared states relaxed and with the full k-points, the best other state lies 135 meV per magnetic atom higher. The list leaves out further states, from +45 up. The atoms that count as magnetic here are 2/5 of the Zn."]}}